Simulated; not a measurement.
{"formula": "PdPaI6", "space_group": "C2/m", "property": "orbital make-up of the electronic states", "method": {"name": "r²SCAN+rVV10, with Löwdin's projections of the states", "program": "our DFT code", "known_error": "In our tests on 61 crystals, our DFT code and VASP agreed within 0.05 eV on a centre and 1 point on a share nine times in ten, but another choice of orbitals often changes a share by 10 to 60% of itself, and typically moves a centre by 0.1 eV, or by 0.3 for an early metal's d and 0.7 for a metal's p."}, "notes": ["Our DFT code projects the states on free atoms' orbitals, made orthogonal by Löwdin's method, and our own script averages over energy, so counts and shares are approximate.", "A shell's centre is the mean energy of the middle 80% of its filled states, over all its element's atoms, and its marks are the means around their 10% and 90% points. Its count includes its share of the bonds, so a formally empty shell has one too.", "Energies are from the valence-band top, and states are counted down to −12 eV, or −17 for Pa 6d and I 5p. A shell may have gaps between its marks, so its centre is a mean and needn't be a level. Weight in a distant band can pull a mark far out, and the centre too.", "In reality the 5f states of Pa are much changed by spin–orbit coupling and by correlation, which are left out, so their figures are only a rough guide.", "The shares of the highest filled and the lowest empty state are means over any states that are degenerate with them. Those within 0.3 eV can differ, since a flatter band nearby can outweigh that state.", "The rest of the states lies in shells that aren't named, such as most elements' outer s, or in no orbital, as between the atoms. Most metals' empty p shells aren't projected on, so their neighbours' counts and shares take in part of that weight.", "The d shell of Pa is wide enough to take in part of the neighbours' states, so its weight in the filled states can be too high.", "These states are calculated without spin–orbit coupling, which would split I 5p.", "The remaining notes are on the crystal's structure and ground state.", "Few compounds of Pa have been made, so a missing competing phase is likelier than usual.", "Without a U, the gap in r²SCAN+rVV10 of a compound with moments on an open d shell can be several times too narrow.", "r²SCAN+rVV10 can choose the wrong magnetic order, or give one to a crystal that really has none."], "caution": "The crystal's structure or ground state is in some doubt; see the notes after the results.", "values": {"filled_shells": {"Pd 4d": {"electrons_per_atom": 9.2, "centre_eV": -1.88, "lower_mark_eV": -3.9, "upper_mark_eV": -0.6}, "Pa 6d": {"electrons_per_atom": 2.8, "centre_eV": null, "lower_mark_eV": null, "upper_mark_eV": -2.0}, "Pa 5f": {"electrons_per_atom": 1.7, "centre_eV": -1.66, "lower_mark_eV": -2.8, "upper_mark_eV": -0.3}, "I 5p": {"electrons_per_atom": 5.1, "centre_eV": -2.67, "lower_mark_eV": -4.2, "upper_mark_eV": -1.2}}, "shares_within_0.3_eV_of_the_valence_band_top_percent": {"I 5p": 44, "Pd 4d": 33, "Pa 5f": 20, "the rest": 3}, "shares_within_0.3_eV_of_the_conduction_band_bottom_percent": {"Pa 5f": 38, "I 5p": 32, "Pd 4d": 28, "the rest": 2}, "shares_of_the_highest_filled_state_percent": {"I 5p": 50, "Pd 4d": 30, "Pa 5f": 17, "the rest": 2}, "shares_of_the_lowest_empty_state_percent": {"Pa 5f": 41, "Pd 4d": 29, "I 5p": 27, "the rest": 2}}, "structure": {"cell": {"a": 7.4, "b": 12.458, "c": 7.88, "beta": 121.78}, "sites": [["Pd", "2a", 0, 0, 0], ["Pa", "2c", 0, 0, 0.5], ["I", "4i", 0.4626, 0, 0.7323], ["I", "8j", 0.0045, 0.1669, 0.2351]], "relaxed_in": "r²SCAN+rVV10", "starting_structure": "a calculated one from the Alexandria database"}, "ground_state": {"method": "r²SCAN+rVV10", "program": "our DFT code", "energy_above_hull_meV_per_atom": 37, "magnetic_order": "antiferromagnetic"}, "notes_on_the_results": {"notes": ["Part of Pa 6d lies far down, among the s bands, which pull its lower mark down to −12.8 eV, and can pull its centre too, which comes out at −4.42 eV, so neither is given as a value.", "The remaining notes are on the crystal's structure and ground state.", "The crystal's relaxation moved far from the starting structure.", "The ground state's band edges weren't searched for again with spin–orbit coupling, so its gap with that may be too wide."]}, "run_times": {"this_property": ["Our DFT code, r²SCAN+rVV10 single point with density of states (16 atoms, 75 k-points, 405-point k-mesh for the density of states, spin-polarised): 7.4 min on 16 vCPUs (Intel Xeon)."]}}